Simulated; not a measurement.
{"material": "amorphous Al₅₅Ca₂₆Si₁₉ oxide", "nominal_atomic_percent": {"Al": 22.31, "Ca": 10.55, "O": 59.43, "Si": 7.71}, "how_its_cells_were_made": "The learned potential PET-MAD-S 1.6 cooled 6 melts of about 99 atoms (starting temperature 3600 to 4200 K) at 79 to 92 K/ps, with its pressure corrected to DFT's, to 45% of their starting temperature, and then to 300 K in a few ps. VASP, in r²SCAN+rVV10 without spin, then relaxed each glass's atoms and volume at 0 K. Springs kept the hot anions from pairing. So fast a quench leaves more disorder than a real glass has, and the composition may really crystallise or unmix.", "cell": "Number 6 of 6. One cell's values scatter about the glass's.", "atoms_in_the_cell": {"Al": 22, "Ca": 10, "O": 59, "Si": 8}, "structure": {"method": "A learned potential's quench, last relaxed in r²SCAN+rVV10 by our DFT code.", "cubic_cell_side_angstrom": 10.817, "positions_angstrom": {"Al": [[0.8, 7.72, 5.39], [3.14, 5.97, 6.52], [9.13, 7.82, 8.22], [1.74, 10.69, 6.63], [3.62, 8.93, 6.08], [2.27, 6.83, 10.34], [3.7, 4.42, 1.03], [0.54, 6.35, 8.12], [2.66, 4.16, 8.36], [4.66, 6.98, 1.51], [4.72, 9.34, 3.02], [4.83, 10.82, 8.21], [2.79, 3.3, 5.36], [4.2, 0.76, 4.7], [8.4, 7.81, 5.31], [8.64, 4.52, 1.59], [0.62, 4.61, 0.67], [3.82, 9.58, 10.65], [8.42, 5.36, 6.93], [0.72, 1.41, 4.57], [9.57, 10.06, 6.4], [4.59, 5.79, 3.96]], "Ca": [[10.52, 7.37, 1.99], [7.46, 10.25, 9.4], [0.3, 4.71, 4.15], [6.32, 1.2, 2.37], [5.66, 3.32, 6.93], [8.65, 4.09, 9.42], [2.44, 1.7, 2.06], [5.85, 6.73, 8.13], [0.63, 9.73, 9.77], [0.24, 2.29, 8.49]], "O": [[3.55, 10.3, 7.19], [2.08, 3.86, 1.31], [2.59, 8.51, 10.0], [3.69, 6.05, 0.23], [3.26, 5.11, 4.96], [1.88, 8.99, 5.89], [4.85, 1.66, 8.84], [7.96, 9.65, 5.51], [4.08, 4.91, 7.64], [9.12, 9.63, 8.04], [8.64, 5.61, 5.14], [1.17, 0.33, 8.21], [7.5, 3.29, 5.18], [0.04, 7.86, 8.8], [4.59, 5.14, 2.34], [4.32, 2.47, 5.35], [7.52, 4.61, 2.88], [3.29, 0.54, 10.75], [8.86, 1.69, 9.39], [4.39, 9.7, 4.74], [7.04, 4.84, 7.88], [7.46, 0.57, 0.53], [8.25, 3.05, 0.76], [0.61, 0.63, 2.98], [0.06, 0.23, 5.82], [10.07, 1.02, 0.82], [9.28, 3.56, 7.04], [1.95, 5.7, 8.94], [10.29, 4.72, 2.06], [4.22, 0.51, 2.89], [10.76, 3.9, 10.06], [4.16, 8.81, 1.37], [5.99, 5.37, 4.93], [7.8, 7.72, 9.48], [2.63, 2.85, 9.47], [9.03, 10.27, 2.77], [0.26, 9.46, 1.24], [10.03, 8.31, 5.89], [4.67, 7.44, 3.3], [6.16, 0.8, 4.76], [0.95, 6.35, 0.52], [1.88, 3.57, 6.89], [10.05, 2.53, 4.71], [6.11, 7.01, 0.54], [5.17, 9.71, 9.51], [6.46, 9.66, 2.68], [8.37, 1.12, 6.28], [6.32, 10.75, 7.29], [4.47, 2.87, 0.49], [2.38, 0.83, 5.25], [9.66, 5.93, 8.01], [4.17, 7.38, 6.6], [1.69, 2.91, 4.06], [8.26, 7.82, 3.57], [8.32, 8.38, 1.11], [8.44, 5.8, 0.37], [1.37, 6.42, 6.54], [0.66, 6.92, 3.9], [7.83, 7.24, 6.89]], "Si": [[7.06, 0.14, 5.88], [8.67, 1.58, 0.16], [7.93, 9.06, 2.57], [8.88, 2.61, 5.8], [3.83, 1.95, 10.09], [10.41, 10.7, 1.97], [7.64, 7.19, 0.19], [7.39, 4.77, 4.43]]}}, "density": {"method": "The volume that VASP's r²SCAN+rVV10 gave after the learned potential's quench.", "known_error": "It was 4% from the measured density (root mean square) in 45 oxide glasses and dense films.", "g_per_cm3": 2.84}, "thermal_conductivity": {"method": "Calculated by the harmonic theory of Allen and Feldman, in r²SCAN+rVV10 without spin, by our plane-wave PAW DFT code. That relaxed the cell's atoms again at its volume, to 0.003 eV/Å, and found its force constants by perturbation theory, at 500 eV and Γ. They were interpolated to 4×4×4 wavevectors, with the long-ranged forces of the Born charges. A mode's diffusivity sums its couplings to the others by the heat flux, and we gave that sum's delta function a Gaussian's standard deviation of 1.4 meV, which is four spacings of the lower half of the modes. The modes have Bose–Einstein statistics, and the structure is frozen at every temperature. Anharmonicity, the long free paths of sound waves, any electrons' heat and a film's interfaces are left out.", "known_error": "It usually reads low, and it failed its check on films. For about 55 bulk oxide glasses at room temperature, it gave a median 0.8 of the measured value, and 0.65 to 1.1 for eight in ten. About a quarter of those were measured as diffusivities, which we multiplied by our own heat capacities. For 19 oxide and nitride films the median was 0.8 too, but that range was 0.5 to 1.6, and it predicted the changes between one laboratory's films no better than assuming none. In–Zn and In–Ga–Zn oxides read 0.45 to 0.75, and no oxide of Hf or Zr could be checked. Other temperatures are nearly unchecked, and the cold values can be much lower still, as Si₃N₄'s was at 100 K.", "at_300_k_w_per_m_k": 1.04, "along_x_y_and_z_at_300_k_w_per_m_k": [0.992, 1.13, 0.981], "by_temperature_w_per_m_k": {"100 K": 0.482, "150 K": 0.698, "200 K": 0.85, "250 K": 0.958, "300 K": 1.04, "400 K": 1.14, "500 K": 1.19, "600 K": 1.23}}, "dielectric_response": {"method": "Perturbation theory in r²SCAN+rVV10 by our DFT code, on a shifted 2×2×2 mesh, with the ions' part from the harmonic modes at Γ. One soft mode can dominate that part in a cell.", "known_error": "These weren't themselves checked against measurements. In 356 oxide cells both constants were a median 2% above those of a method in VASP, whose static constant erred by about 25% against measured oxides. That one was 1.6 to 1.8 times too high for five of nine films with much La or Zr, and only 0.4 to 0.6 of the four highest measured constants, those of Nb₂O₅, SrTa₂O₆, LaLuO₃ and a bismuth borate.", "electronic_dielectric_constant": 2.68, "static_dielectric_constant": 9.11, "mean_born_charges_e": {"Al": 2.66, "Ca": 2.35, "O": -1.81, "Si": 3.08}}, "run_times": ["r²SCAN+rVV10 relaxation, perturbation theory with a field and Allen–Feldman sums in our DFT code (99 atoms): 385 s on 16 vCPUs (AMD EPYC)."]}